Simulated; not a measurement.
{"formula": "CeAlSi2", "space_group": "P-3m1", "property": "magnetic ground state among collinear orders", "method": {"name": "r²SCAN", "program": "dft", "known_error": "On compounds of Ce, Yb and the actinides in our tests, it told rightly whether a magnet has a net moment or is an antiferromagnet in 29 of 41, and gave moments to 30 of 43 that have no magnetic order."}, "notes": ["The moments are spins alone, and a site's is that within a sphere whose radius is about 0.4 of its atom's shortest bond.", "r²SCAN leaves the 4f electron of trivalent Ce at the Fermi level, which can make an insulator a metal. A partly filled 4f shell has several states in r²SCAN, and a calculation can end in one that is up to 0.1 eV per atom above the lowest.", "r²SCAN can give a metal moments that are too large, or that the real one lacks, and can choose the wrong order.", "The moment on Ce is the spin alone, without the orbital moment, which opposes the spin and is usually larger."], "caution": "Some of these results are doubtful; see the notes after them.", "values": {"magnetic_order": "antiferromagnetic", "kind_of_order_is_decided_in_this_method": false, "net_moment_μB_per_formula_unit": 0.0, "site_moments_μB": {"Ce": [0.9, -0.9]}, "list_of_orders_from_another_structure_or_filling": [{"order": "spins opposed in none of the Ce–Ce pairs at 4.01 Å, 2/3 at 4.13 Å, none at 7.13 Å and 2/3 at 7.16 Å", "energy_meV_per_magnetic_atom": -62}, {"order": "spins opposed in all of the Ce–Ce pairs at 4.01 Å, 2/3 at 4.13 Å, none at 7.13 Å and 2/3 at 7.16 Å", "energy_meV_per_magnetic_atom": -62}, {"order": "spins opposed in none of the Ce–Ce pairs at 4.01 Å, 2/3 at 4.13 Å, all at 7.13 Å and 2/3 at 7.16 Å", "energy_meV_per_magnetic_atom": -62}, {"order": "spins opposed in all of the Ce–Ce pairs at 4.01 Å, 2/3 at 4.13 Å, all at 7.13 Å and 2/3 at 7.16 Å", "energy_meV_per_magnetic_atom": -62}, {"order": "parallel spins", "energy_meV_per_magnetic_atom": 0}, {"order": "the ground state's order (spins opposed in all of the Ce–Ce pairs at 4.01 Å, none at 4.13 Å, all at 7.13 Å and none at 7.16 Å)", "energy_meV_per_magnetic_atom": 2.6}]}, "structure": {"cell": {"a": 4.146, "c": 11.201}, "sites": [["Ce", "2c", 0, 0, 0.1811], ["Al", "2d", "1/3", "2/3", 0.4169], ["Si", "2d", "1/3", "2/3", 0.0065], ["Si", "2d", "1/3", "2/3", 0.6451]], "relaxed_in": "r²SCAN", "starting_structure": "a calculated one from the Materials Project"}, "ground_state": {"method": "r²SCAN", "program": "dft", "energy_above_hull_meV_per_atom": 0}, "notes_on_the_results": {"notes": ["By their coarse meshes of k-points, the list's energies can be several meV off.", "The magnetic order is undecided, since the lowest states are too close to rank with confidence. One of them has a net moment of 1.0 μB per formula unit, and the values are for another. Spins are opposed in all of the Ce–Ce pairs at 4.06 Å and in none at 4.15 Å. The spins form alternating (001) layers, 4.1 to 7.1 Å apart.", "This is the lowest state found from nine collinear starts. The list's distances and energies, per Ce, are from rougher runs with fewer k-points, on the structure to which parallel spins first relaxed. With the two compared states relaxed and with the full k-points, this state lies 0.8 meV per Ce below parallel spins. The order that is lowest in the list ends 4.1 meV per Ce above this one. The list leaves out further states, from −0.9 up.", "Parallel spins gain 67 meV per Ce by a distortion that changes the crystal's symmetry, to which an opposed order led, and the comparison allows for that. Much of that gain may come from another filling of the f orbitals, and not from the atoms' moves.", "A distortion to a lower symmetry strains the crystal by up to 0.3% and shifts atoms by up to 0.01 Å, which is averaged out in the structure that is given.", "The list is from before parallel spins gained 67 meV per Ce, so its differences hold much of that gain, and aren't couplings of the spins."]}}